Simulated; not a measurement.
{"formula": "CsVHP3O10", "space_group": "C2/c", "property": "refractive index and optical absorption", "method": {"name": "r²SCAN+U by independent particles, moved to HSE06's gap, without excitons, local fields, phonons or spin–orbit coupling", "program": "dft", "known_error": "We have no test on magnets, and in our tests on 54 other crystals with direct gaps over 1.2 eV, it missed the refractive index measured below the gap by 3% on average."}, "notes": ["In a magnet one shift for all transitions is crude, and those within an ion's own shell, which colour many such crystals, are missing.", "The onsets share the error of HSE06's gap. In our tests on seven magnetic oxides of Ti or V, HSE06's gap was 0.9 to 2.2 eV wider than the measured one.", "Coordinates of k are in the reciprocal axes of the conventional cell.", "The remaining notes are on the crystal's structure and ground state.", "In our tests on oxides, the gap in r²SCAN with a U missed measured ones by 0.5 eV on average, and was about as often too wide as too narrow.", "r²SCAN+U can choose the wrong magnetic order, or give one to a crystal that really has none."], "values": {"refractive_index_at_long_wavelengths": 1.6, "electronic_permittivity": 2.56, "refractive_index_at_589_nm": 1.62, "refractive_index_at_589_nm_by_polarisation": {"at 10° from a": 1.59, "at 10° from c": 1.63, "along b": 1.63}, "birefringence_at_long_wavelengths": 0.038, "birefringence_at_589_nm": 0.043, "abbe_number": 57, "onset_of_direct_absorption_at_1_per_μm_eV": 5.14, "onset_above_band_gap_eV": 1.68, "onset_of_direct_absorption_at_10_per_μm_eV": 5.31, "direct_absorption_at_589_nm_per_μm": 0, "efficiency_of_an_ideal_solar_cell_0.5_μm_thick_by_direct_absorption_percent": 0.0}, "structure": {"cell": {"a": 12.144, "b": 8.787, "c": 9.018, "beta": 110.63}, "sites": [["Cs", "4e", 0, 0.0599, 0.25], ["V", "4c", 0.25, 0.25, 0], ["H", "4d", 0.25, 0.25, 0.5], ["P", "4e", 0, 0.6247, 0.25], ["P", "8f", 0.2068, 0.4395, 0.301], ["O", "8f", 0.0718, 0.287, 0.8933], ["O", "8f", 0.0827, 0.4854, 0.6955], ["O", "8f", 0.1753, 0.3197, 0.401], ["O", "8f", 0.2138, 0.065, 0.1013], ["O", "8f", 0.2407, 0.125, 0.8139]], "relaxed_in": "r²SCAN+U (U = 1 eV on V)", "starting_structure": "a calculated one from the Materials Project"}, "ground_state": {"method": "r²SCAN+U", "program": "dft", "energy_above_hull_meV_per_atom": 0, "magnetic_order": "antiferromagnetic"}, "notes_on_the_results": {"notes": ["Every transition is moved up by 1.63 eV, which makes the least direct gap 3.47 eV, as in HSE06. That is also its band gap, to within 0.02 eV.", "The transition across r²SCAN+U's least direct gap, at the zone-boundary point k = (1, 0, 0), is forbidden or nearly so: its Kane energy 2|p|²/m is under 0.01 eV. No transition at that point up to 3.0 eV higher has a mean Kane energy of 1 eV.", "Direct absorption that is under 1 per μm, but can still matter in a thick piece, begins at the least direct gap of 3.47 eV.", "Some polarisation reaches 1 per μm at 5.12 eV, and at 5.97 eV all of them do, a spread of 0.84 eV. The first polarisation lies along c and the last at 38° from a, 71° apart.", "Up to 10 eV, the mean ε₂, smoothed, has peaks of 0.79 at 5.5 eV, 0.52 at 6.6 eV and 1.2 at 8.9 eV."]}, "run_times": {"this_property": ["HSE06 single point with band energies (32 atoms, 18 k-points, bands at 4 k-points, spin-polarised): 96 s on 16 vCPUs (AMD EPYC).", "r²SCAN+U single point with independent-particle optics, 2 runs (32 atoms, 84 k-points, spin-polarised): 1.7 min (1 k-point for the optics, 56 empty bands) and 48 min (106 empty bands) on 16 vCPUs (AMD EPYC).", "Together these used 14 vCPU-hours."]}}